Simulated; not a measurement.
{"formula": "CsCaInCl6", "space_group": "P312", "property": "electric field gradients and quadrupole couplings", "method": {"name": "r²SCAN+rVV10", "program": "dft", "known_error": "In our tests on 74 crystals, 83 quadrupole couplings of various elements lay typically 10% from the measured ones, and within 25% four times in five, though small ones can be far off."}, "notes": ["The gradients are for atoms at rest. Vzz is the tensor's principal value of largest size. A coupling is the size of eQVzz/h, for the isotope's tabulated quadrupole moment Q (Stone, IAEA, INDC(NDS)-0833, 2021).", "Spin–orbit coupling is left out, which can move the gradients at and beside In. In our tests it moved some heavy elements' by next to nothing, and Bi's in Bi₂Se₃ by over half.", "The remaining notes are on the crystal's structure and ground state.", "The gap of a halide in r²SCAN+rVV10 is typically 25 to 35% too narrow, by our tests."], "structure": {"cell": {"a": 6.852, "c": 7.585}, "sites": [["Cs", "1a", 0, 0, 0], ["Ca", "1d", "1/3", "2/3", 0.5], ["In", "1f", "2/3", "1/3", 0.5], ["Cl", "6l", 0.3805, 0.0214, 0.6954]], "relaxed_in": "r²SCAN+rVV10", "starting_structure": "a calculated one from the Alexandria database"}, "values": {"sites": {"Cs": {"Vzz_1e21_V_per_m2": -5.22, "asymmetry": 0.0, "isotope": "133Cs", "quadrupole_coupling_size_MHz": 0.433, "highest_NQR_line_MHz": 0.093}, "Ca": {"Vzz_1e21_V_per_m2": 0.74, "asymmetry": 0.0, "isotope": "43Ca", "quadrupole_coupling_size_MHz": 0.735, "highest_NQR_line_MHz": 0.157}, "In": {"Vzz_1e21_V_per_m2": -0.59, "asymmetry": 0.0, "isotope": "115In", "quadrupole_coupling_size_MHz": 11.1, "highest_NQR_line_MHz": 1.84}, "Cl": {"Vzz_1e21_V_per_m2": 10.4, "asymmetry": 0.38, "Vzz_axis": "towards a neighbouring In", "isotope": "35Cl", "quadrupole_coupling_size_MHz": 20.6, "highest_NQR_line_MHz": 10.6}}}, "ground_state": {"method": "r²SCAN+rVV10", "program": "dft", "energy_above_hull_meV_per_atom": 41, "magnetic_order": "none"}, "notes_on_the_results": {"notes": ["By Löwdin's projections, Cl's p orbital along the axis of Vzz holds 1.70 electrons, and the two across it 1.89 each on average. These counts move charge from anions to cations, so they compare only between sites with like neighbours, and to about 0.03 electron. In our tests an imbalance of under 0.2 electron followed the gradient poorly."]}, "run_times": {"this_property": ["r²SCAN+rVV10 single point with electric field gradients (9 atoms, 150 k-points): 71 s on 4 vCPUs (Intel Xeon).", "r²SCAN+rVV10 single point (9 atoms, 150 k-points): 26 s on 4 vCPUs (Intel Xeon).", "Together these used 6.5 vCPU-minutes."]}}